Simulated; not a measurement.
{"formula": "V3MoO6", "space_group": "R3", "property": "orbital make-up of the electronic states", "method": {"name": "r²SCAN+U (U = 1 eV on V and 2.7 eV on Mo), with Löwdin's projections of the states", "program": "our DFT code", "known_error": "In our tests on eleven compounds of Cr to Ni, VASP's U, which acts on other orbitals than our DFT code's, gave the d states 1 to 9 points more of the valence edge, in one made the lowest empty state another band's, and moved the d states' centre up by up to 0.4 eV and the anion's p down by up to 0.6 in the five where those were compared, while another choice of orbitals often changes a share by 10 to 60% of itself."}, "notes": ["Our DFT code projects the states on free atoms' orbitals, made orthogonal by Löwdin's method, and our own script averages over energy, so counts and shares are approximate.", "A shell's centre is the mean energy of the middle 80% of its filled states, over all its element's atoms, and its marks are the means around their 10% and 90% points. Its count includes its share of the bonds, so a formally empty shell has one too.", "What a shell has below the lowest energy that is counted, as in the 2s bands of N, O and F, is left out, so its count can be short.", "Energies are from the valence-band top, and states are counted down to −12 eV. A shell may have gaps between its marks, so its centre is a mean and needn't be a level. Weight in a distant band can pull a mark far out, and the centre too.", "The U lowers the filled states of the shell that it acts on and raises the empty ones, so these figures depend on its size.", "The shares of the highest filled and the lowest empty state are means over any states that are degenerate with them. Those within 0.3 eV can differ, since a flatter band nearby can outweigh that state.", "The rest of the states lies in shells that aren't named, such as most elements' outer s, or in no orbital, as between the atoms. Most metals' empty p shells aren't projected on, so their neighbours' counts and shares take in part of that weight.", "The remaining notes are on the crystal's structure and ground state.", "The gap in r²SCAN+U may be too narrow, but a U on Mo or W can also open a gap in a crystal that is really a metal.", "r²SCAN+U can choose the wrong magnetic order, or give one to a crystal that really has none.", "In r²SCAN+U, our DFT code puts Mo₂O₃, of which our lists have no measured sample, 0.2 eV per Mo below a mixture of Mo and MoO₂, while VASP, whose U acts on differently defined d orbitals, puts it 0.1 above. So the energy of a reaction in which trivalent Mo changes its valence is unsure by a few tenths of an eV per Mo, which can bear on the energy above the hull."], "caution": "The crystal's structure or ground state is in some doubt; see the notes after the results.", "values": {"filled_shells": {"V 3d": {"electrons_per_atom": 3.1, "centre_eV": -2.53, "lower_mark_eV": -6.2, "upper_mark_eV": -0.3}, "Mo 4d": {"electrons_per_atom": 4.1, "centre_eV": -3.45, "lower_mark_eV": -6.8, "upper_mark_eV": -0.8}, "O 2p": {"electrons_per_atom": 5.0, "centre_eV": -4.73, "lower_mark_eV": -6.6, "upper_mark_eV": -2.6}}, "shares_within_0.3_eV_of_the_valence_band_top_percent": {"V 3d": 71, "O 2p": 23, "Mo 4d": 5, "the rest": 2}, "shares_within_0.3_eV_of_the_conduction_band_bottom_percent": {"V 3d": 84, "O 2p": 9, "Mo 4d": 4, "the rest": 2}, "shares_of_the_highest_filled_state_percent": {"V 3d": 65, "O 2p": 26, "Mo 4d": 7, "the rest": 2}, "shares_of_the_lowest_empty_state_percent": {"V 3d": 89, "O 2p": 6, "Mo 4d": 3, "the rest": 2}}, "structure": {"cell": {"a": 5.098, "c": 14.123}, "sites": [["V", "3a", 0, 0, 0], ["V", "3a", 0, 0, 0.1992], ["V", "3a", 0, 0, 0.5005], ["Mo", "3a", 0, 0, 0.6973], ["O", "9b", 0.0048, 0.687, 0.5975], ["O", "9b", 0.0143, 0.3066, 0.1011]], "relaxed_in": "r²SCAN+U (U = 1 eV on V and 2.7 eV on Mo)", "starting_structure": "a calculated one from the Materials Project"}, "ground_state": {"method": "r²SCAN+U", "program": "our DFT code", "energy_above_hull_meV_per_atom": 13, "magnetic_order": "antiferromagnetic"}, "notes_on_the_results": {"notes": ["The remaining notes are on the crystal's structure and ground state.", "The electrons with a U may settle in several states, and this is the lowest that a search found in this cell."]}, "run_times": {"this_property": ["Our DFT code, r²SCAN+U single point with density of states (20 atoms, 7×7×7 k-mesh, 13×13×13 k-mesh for the density of states, spin-polarised): 69 s on 16 vCPUs (AMD EPYC)."]}}